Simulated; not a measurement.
{"reaction": "[Ga(H₂PO₄)(H₂O)₅]²⁺ + H₂PO₄⁻ ⇌ [Ga(H₂PO₄)₂(H₂O)₄]⁺ + H₂O", "what": "Binding of H₂PO₄⁻, to give Ga(III) with 2 × phosphate, at a net charge of +1", "ligand": {"name": "phosphate", "as_a_neutral_molecule": "H₃PO₄", "SMILES_without_its_movable_protons,_and_with_its_donors_numbered": "[O-:1]P([O-:2])([O-:3])=[O:4]"}, "about": "An equilibrium in water at 25 °C and infinite dilution, of the sort that decides what wet etches, cleans and polishes dissolve and keep in solution. A complex here has one central atom, and is given in its lowest form found, with whatever number of bound waters that has. Ions and ligands are crossed to fill series, so many of these species would really precipitate, polymerise or react further, or form too slowly to be seen, and none of that is considered.", "series": ["Binding of H₂PO₄⁻, to give M(III) with 2 × phosphate, at a net charge of +1", "Binding of L, with a charge of −1, to give Ga(III) with 2 × L, at a net charge of +1", "Binding of H₂PO₄⁻, to give Ga(III) with n × phosphate, at a net charge of +3 − n"], "method": {"solvent": "There are two models of the water, both inside a continuum. The fuller one gives each solute 12 explicit outer waters, beyond any that are bound to its centre. The other has no outer waters. The continuum has no hydrogen bonds, and hydrates small or highly charged ions too weakly, so without outer waters a reaction that neutralises charge is often too favourable by many powers of ten.", "structures": "The learned potential OrbMol-v2, with a cheap continuum and corrections from DFT, searched the number of bound waters, the donors, the protons' places, the shape and the conformation. The lowest forms were then relaxed in B3LYP-D4 by PySCF, in C-PCM water with SMD's radii, with def2-SVP on H to F, def2-TZVP on heavier atoms (less the main groups' f functions), and diffuse functions on N, chalcogens and halogens. They were ranked by their free energy in ωB97M-V, the main method, less 8 kJ/mol for each bound water, which is our estimate of its gain from outer waters. The lowest was given outer waters, as were any close second and any likely form with one or two more bound waters, which may last only among outer ones. The lowest of those was then taken, by that method and the potential's vibrations, or by DFT's own where those were in doubt. It's used in every method. The model with no outer waters uses the form from which that cluster was begun, which needn't be its own lowest. Except under its clusters, a species is described below as it is with no outer waters.", "outer_waters": "The learned potential searched about 250 arrangements of the outer waters on that form, and B3LYP-D4 relaxed the whole of the likeliest cluster in which the solute keeps its protons and ligands. Its vibrations are from one-sided differences of DFT's forces, less the potential's estimate of their anharmonic error. A solute X has the chemical potential of X(H₂O)₁₂, less that of (H₂O)₁₂ at a twelfth of the liquid's concentration. One minimum so stands for the liquid's many arrangements. Bound waters may come off as it relaxes, which leaves more than 12 outer ones, and those further ones are subtracted at water's own chemical potential. The solute's conformation isn't searched again among the waters, so it may keep an inner hydrogen bond that they would really open. A free ligand, or an ion with only water's ligands, usually has the mean of two or three independent searches. Any CCSD(T) value with outer waters is ωB97M-V's, plus what CCSD(T) changes in the reaction without them, in which each proton is for this counted as H₃O⁺ less H₂O. There is none if a species has another form among the waters.", "free_energies": "All methods share the terms for nuclear motion: a rigid rotor with B3LYP-D4's unscaled harmonic vibrations, from differences of its forces, with Grimme's free-rotor entropy for modes under about 100 cm⁻¹. Small imaginary wavenumbers, which waters' nearly free turns often give, count as real. The terms include the spin's multiplicity and the symmetry number, which for a complex and its clusters is that of its donors on the nearest ideal polyhedron, halved if it's chiral and its ligand isn't. A linear complex has the whole molecule's, if that is larger. Other forms, conformers and orbital degeneracy aren't counted. Solutes are at 1 mol/L, and water is the pure liquid.", "energies": "Final energies are single points by PySCF, in the def2-TZVPD basis with density fitting, in SMD's continuum of water at 25 °C, with SMD18's radii for Br and I and at least 2 Å for each metal. Elements past Kr have def2's scalar-relativistic core potentials, and there is no other relativity, no spin–orbit coupling and no counterpoise correction. The second continuum is C-PCM, with 1.2 times the van der Waals radii (1.32 Å for H, and at least 2.4 Å for metals) and no surface tensions. The values in a vacuum are on the same structures. There most ions with two or more negative charges don't bind their last electrons, which only the basis holds in.", "water": "With outer waters, a water molecule's chemical potential is the step from (H₂O)₁₂ to (H₂O)₁₃, by the means of about 16 searches of each. Without them, it's that of one molecule in the continuum, at 55.34 mol/L.", "properties": "Charges, spins and Wiberg's bond orders are of ωB97M-V's orbitals in SMD, in intrinsic atomic orbitals that are built on the free atoms' Hartree–Fock orbitals. The frontier levels are that calculation's too, where the lowest empty one is often a diffuse state, and the dipole is about the centre of mass.", "tests": "Of 464 species that were searched again with twice the starts, 13 came out over 14 kJ/mol lower with outer waters, which is 2.5 powers of ten in a constant, and 13 as much higher. The largest fall was 25 kJ/mol. Of 925 searches of outer waters on ions that had several, 1 ended over 25 kJ/mol above their middle one, or the lower of two. Such a stray is left out, but wouldn't be noticed in a complex with a ligand, which nearly always has only one. In 189 reactions with no outer waters, ωB97M-V/def2-QZVPPD was 2.9 kJ/mol from the main method on average (4.2% of their free energies' mean size). In 189 reactions with no outer waters, ωB97M-V by Psi4 was 0.9 kJ/mol from the main method on average (1.3% of their free energies' mean size).", "runs": "The runs below include those on rival forms, whose warnings needn't apply to the forms that are used."}, "results": [{"model": "with 12 outer waters", "equation": "[Ga(H₂PO₄)(H₂O)₅]²⁺ + H₂PO₄⁻ ⇌ [Ga(H₂PO₄)₂(H₂O)₄]⁺ + H₂O", "known_error": "Against 553 binding constants that were measured, or follow from measured constants, ωB97M-V's values with 12 outer waters were 2.5 powers of ten off on average (50% of their mean size), with a mean error of +1.8. The other methods' average misses were: PBE0-D3(BJ) 3.3, r²SCAN-D4 2.9, CCSD(T) 2.5 (on 131). Between like-charged cases that differ only in the ion or the ligand, the 2741 changes were off by 67% of their measured mean size, and 92% of the 1754 of a power of ten or more had the right sign. Within one oxidation state, the 2708 changes were off by 67% of their measured mean size, and 92% of the 1736 of a power of ten or more had the right sign. The check of ωB97M-V, whose marks were 2 powers of ten, 50% and 85%, was missed. For the 270 with a ligand that we class, like this one, as binding by one donor, the mean error was +0.3, with a standard deviation of 1.9. For the 137 with this case's charges, the mean error was +1.3, with a standard deviation of 2.0. For the 7 with this ion, the mean error was +3.3, with a standard deviation of 3.2. For the 30 with this ligand, the mean error was −0.5, with a standard deviation of 2.0.", "scatter": "Independent searches of one solute's outer waters scatter by about 6 kJ/mol, which here is a standard deviation of about 1.5 in the value.", "log₁₀ K of binding": {"ωB97M-V": -0.6, "PBE0-D3(BJ)": -0.6, "r²SCAN-D4": -1.2}, "agreement": "The 3 methods agree in sign, and span 0.6. They share the structures and the model of the water, whose errors aren't in that spread."}, {"model": "with no outer waters", "equation": "[Ga(H₂PO₄)(H₂O)₅]²⁺ + H₂PO₄⁻ ⇌ [Ga(H₂PO₄)₂(H₂O)₄]⁺ + H₂O", "known_error": "Against 553 binding constants that were measured, or follow from measured constants, ωB97M-V's values with no outer waters were 9.3 powers of ten off on average (185% of their mean size), with a mean error of +9.3. The other methods' average misses were: PBE0-D3(BJ) 10.0, r²SCAN-D4 10.1, LC-ωPBE-D3(BJ) 10.4, CCSD(T) 9.1 (on 188). Between like-charged cases that differ only in the ion or the ligand, the 2741 changes were off by 121% of their measured mean size, and 93% of the 1754 of a power of ten or more had the right sign. Within one oxidation state, the 2708 changes were off by 120% of their measured mean size, and 93% of the 1736 of a power of ten or more had the right sign. The check of ωB97M-V, whose marks were 2 powers of ten, 50% and 85%, was missed. For the 270 with a ligand that we class, like this one, as binding by one donor, the mean error was +6.9, with a standard deviation of 5.1. For the 137 with this case's charges, the mean error was +7.7, with a standard deviation of 4.2. For the 7 with this ion, the mean error was +16.2, with a standard deviation of 8.6. For the 30 with this ligand, the mean error was +6.5, with a standard deviation of 3.8.", "log₁₀ K of binding": {"ωB97M-V": 10.6, "PBE0-D3(BJ)": 10.8, "r²SCAN-D4": 11.1, "LC-ωPBE-D3(BJ)": 10.9}, "agreement": "The 4 methods agree in sign, and span 0.5, or 5% of ωB97M-V's value. They share the structures and the model of the water, whose errors aren't in that spread.", "in_another_continuum": {"ωB97M-V in C-PCM": 17.0}}], "free_energy's_parts_kJ_per_mol": {"ωB97M-V energy in a vacuum": -994.3, "ωB97M-V SMD solvation": 902.9, "B3LYP-D4 nuclear motion, with spin and symmetry": 30.6, "total with no outer waters": -60.8, "ωB97M-V change to the model with outer waters": 64.2, "total with 12 outer waters": 3.4}, "species": [{"species": "[Ga(H₂PO₄)(H₂O)₅]²⁺", "spin": "singlet", "coordination_number": 6, "shape": "octahedral", "opposite_each_other": ["H₂O and H₂O", "H₂O and H₂O", "H₂O and phosphoryl O of H₂PO₄"], "bonds_to_the_centre": [{"donor": "phosphoryl O of H₂PO₄", "B3LYP-D4_lengths_Å": [1.91], "ωB97M-V_bond_orders": [0.51]}, {"donor": "H₂O", "B3LYP-D4_lengths_Å": [1.988, 2.011, 2.016, 2.024, 2.031], "ωB97M-V_bond_orders": [0.42, 0.39, 0.38, 0.38, 0.38]}], "ωB97M-V_charges_e": {"Ga": 1.4, "H₂PO₄": -0.54, "H₂O, on average": 0.23}, "the_ligands'_movable_protons_are_on": {"phosphoryl O": 2}, "most_positive_proton": {"on": "O", "ωB97M-V_charge_e": 0.455, "B3LYP-D4_bond_length_Å": 0.974}, "ωB97M-V_levels_eV": {"highest filled": -11.264, "lowest empty": 0.167}, "ωB97M-V_dipole_D": 25.26, "ωB97M-V_SMD_solvation_energy_kJ_per_mol": -1068.1, "B3LYP-D4_zero_point_energy_kJ_per_mol": 433.7, "symmetry_number": 4, "searched": {"relaxations by the learned potential": 660, "constitutions ranked by DFT": 37, "forms that DFT began to relax": 9}, "its_clusters_with_outer_waters": [{"hydrogen_bonds_given_to_the_outer_waters": 10, "hydrogen_bonds_taken_from_them": 2, "ωB97M-V_charge_on_them_e": 0.84, "B3LYP-D4_bonds_to_the_centre_Å": {"phosphoryl O of H₂PO₄": [1.938], "H₂O": [1.996, 1.999, 2.002, 2.017, 2.023]}, "ωB97M-V_chemical_potential_less_that_with_no_outer_waters_kJ_per_mol": -86.6}]}, {"species": "H₂PO₄⁻", "spin": "singlet", "the_ligands'_movable_protons_are_on": {"phosphoryl O": 2}, "most_positive_proton": {"on": "O", "ωB97M-V_charge_e": 0.425, "B3LYP-D4_bond_length_Å": 0.972}, "ωB97M-V_most_negative_donor's_charge_e": -1.15, "ωB97M-V_levels_eV": {"highest filled": -10.237, "lowest empty": 0.925}, "ωB97M-V_dipole_D": 7.3, "ωB97M-V_SMD_solvation_energy_kJ_per_mol": -314.3, "B3LYP-D4_zero_point_energy_kJ_per_mol": 95.9, "symmetry_number": 1, "searched": {"relaxations by the learned potential": 176, "constitutions ranked by DFT": 1, "forms that DFT began to relax": 2}, "its_clusters_with_outer_waters": [{"hydrogen_bonds_given_to_the_outer_waters": 2, "hydrogen_bonds_taken_from_them": 7, "ωB97M-V_charge_on_them_e": -0.21, "ωB97M-V_chemical_potential_less_that_with_no_outer_waters_kJ_per_mol": -25.5}, {"hydrogen_bonds_given_to_the_outer_waters": 2, "hydrogen_bonds_taken_from_them": 8, "ωB97M-V_charge_on_them_e": -0.24, "ωB97M-V_chemical_potential_less_that_with_no_outer_waters_kJ_per_mol": -30.9}, {"hydrogen_bonds_given_to_the_outer_waters": 2, "hydrogen_bonds_taken_from_them": 6, "ωB97M-V_charge_on_them_e": -0.21, "ωB97M-V_chemical_potential_less_that_with_no_outer_waters_kJ_per_mol": -27.9}]}, {"species": "[Ga(H₂PO₄)₂(H₂O)₄]⁺", "spin": "singlet", "coordination_number": 6, "shape": "octahedral", "opposite_each_other": ["H₂O and H₂O", "H₂O and phosphoryl O of H₂PO₄", "H₂O and phosphoryl O of H₂PO₄"], "bonds_to_the_centre": [{"donor": "phosphoryl O of H₂PO₄", "B3LYP-D4_lengths_Å": [1.94, 1.941], "ωB97M-V_bond_orders": [0.49, 0.48]}, {"donor": "H₂O", "B3LYP-D4_lengths_Å": [2.016, 2.019, 2.025, 2.044], "ωB97M-V_bond_orders": [0.38, 0.39, 0.38, 0.37]}], "ωB97M-V_charges_e": {"Ga": 1.34, "H₂PO₄, on average": -0.59, "H₂O, on average": 0.21}, "the_ligands'_movable_protons_are_on": {"phosphoryl O": 4}, "most_positive_proton": {"on": "O", "ωB97M-V_charge_e": 0.453, "B3LYP-D4_bond_length_Å": 0.974}, "ωB97M-V_levels_eV": {"highest filled": -11.107, "lowest empty": 0.317}, "ωB97M-V_dipole_D": 22.71, "ωB97M-V_SMD_solvation_energy_kJ_per_mol": -448.8, "B3LYP-D4_zero_point_energy_kJ_per_mol": 474.0, "symmetry_number": 2, "searched": {"relaxations by the learned potential": 924, "constitutions ranked by DFT": 68, "forms that DFT began to relax": 7}, "other_forms": [{"form": "[Ga(H₂PO₄)(H₃PO₄)(OH)(H₂O)₃]⁺", "spin": "singlet", "shape": "octahedral", "donors": {"phosphoryl O of H₂PO₄": 1, "phosphoryl O of H₃PO₄": 1, "OH": 1, "H₂O": 3}, "the_ligands'_movable_protons_are_on": {"phosphoryl O": 5}, "free_energy_above_it_with_no_outer_waters_kJ_per_mol": {"ωB97M-V": 9.8, "PBE0-D3(BJ)": 2.7, "r²SCAN-D4": 3.1, "LC-ωPBE-D3(BJ)": 6.7}}], "B3LYP-D4_harmonic_wavenumbers_cm⁻¹": "47 74 84 92 110 121 134 137 157 159 169 181 184 192 205 213 225 237 245 252 296 333 344 362 372 380 392 403 409 413 430 466 480 485 485 493 501 514 553 561 674 713 727 732 762 850 866 898 900 904 976 987 1009 1012 1023 1081 1141 1152 1233 1591 1593 1595 1598 3121 3136 3391 3657 3716 3720 3738 3745 3766 3771 3789 3790", "B3LYP-D4_atoms_Å": "Ga 0.000 0.000 0.000; O 0.334 -0.430 1.862; P -0.803 -0.497 2.889; O -0.292 -1.220 4.194; O -1.120 0.978 3.395; O -2.027 -1.209 2.396; O -1.459 1.180 0.495; P -2.902 1.171 -0.044; O -3.579 2.565 0.308; O -2.977 0.857 -1.503; O -3.741 0.197 0.868; O -1.221 -1.631 -0.156; O 1.254 1.591 -0.023; O 1.560 -1.146 -0.562; O -0.416 0.254 -1.959; H 0.522 -0.863 4.593; H -1.328 1.572 2.646; H -3.372 3.280 -0.319; H -3.181 -0.347 1.497; H -0.778 -2.444 -0.453; H -1.614 -1.814 0.734; H 0.912 2.377 0.438; H 2.145 1.428 0.334; H 2.040 -0.875 -1.364; H 2.231 -1.317 0.123; H 0.074 0.977 -2.386; H -1.389 0.488 -2.019", "its_clusters_with_outer_waters": [{"hydrogen_bonds_given_to_the_outer_waters": 9, "hydrogen_bonds_taken_from_them": 6, "ωB97M-V_charge_on_them_e": 0.55, "B3LYP-D4_bonds_to_the_centre_Å": {"phosphoryl O of H₂PO₄": [1.94, 1.952], "H₂O": [1.991, 2.018, 2.026, 2.082]}, "ωB97M-V_chemical_potential_less_that_with_no_outer_waters_kJ_per_mol": -59.6}], "the_first_cluster's_B3LYP-D4_atoms_Å": "Ga 0.000 0.000 0.000; O -0.651 -0.050 1.827; P -2.121 -0.159 2.281; O -2.160 -0.864 3.682; O -2.690 1.280 2.566; O -2.966 -0.951 1.316; O -1.520 1.055 -0.623; P -2.606 0.784 -1.675; O -3.252 2.166 -2.066; O -2.073 0.061 -2.886; O -3.780 0.009 -0.978; O -0.878 -1.804 -0.286; O 0.916 1.770 0.320; O 1.681 -0.937 0.510; O 0.582 -0.047 -1.999; H -1.605 -0.394 4.396; H -2.378 2.045 1.971; H -2.590 2.768 -2.527; H -3.528 -0.354 -0.063; H -1.115 -2.117 -1.219; H -1.718 -1.793 0.232; H 1.132 2.243 -0.524; H 1.732 1.694 0.877; H 2.165 -1.359 -0.248; H 2.313 -0.364 1.019; H 0.913 0.859 -2.245; H -0.251 -0.144 -2.521; O 2.885 0.960 1.962; H 3.824 1.193 2.004; H 2.589 0.777 2.892; O -1.613 -2.588 -2.661; H -0.876 -2.841 -3.238; H -1.863 -1.672 -2.933; O 0.859 -2.049 3.377; H 1.435 -2.685 2.887; H 0.373 -1.548 2.696; O -1.394 1.495 -5.119; H -0.543 1.175 -5.454; H -1.626 0.889 -4.374; O -0.708 0.359 5.458; H 0.215 0.420 5.113; H -1.005 1.276 5.565; O 2.502 -2.083 -1.768; H 1.935 -1.428 -2.225; H 3.380 -2.019 -2.174; O 1.124 2.574 -2.235; H 0.305 2.993 -2.599; H 1.873 3.002 -2.675; O 2.390 -3.924 2.065; H 3.280 -3.600 1.863; H 1.937 -3.990 1.186; O -1.277 3.455 -3.285; H -1.382 4.367 -3.598; H -1.263 2.876 -4.095; O 1.851 0.213 4.374; H 2.511 0.092 5.074; H 1.610 -0.706 4.064; O -1.918 3.194 1.002; H -1.082 3.577 1.310; H -1.664 2.566 0.286; O 1.019 -4.015 -0.317; H 1.596 -3.510 -0.925; H 0.297 -3.385 -0.132"}], "run_times": ["a search by a learned potential (OrbMol-v2, with a cheap continuum), with single points by B3LYP-D4 in C-PCM water in PySCF, 2 runs (23 to 27 atoms): 231 to 540 s each on 16 vCPUs (AMD EPYC).", "relaxation of the likeliest forms by B3LYP-D4 in C-PCM water, in PySCF (23 atoms): 1,006 s on 8 vCPUs (AMD EPYC).", "a search by a learned potential (OrbMol-v2, with a cheap continuum), with single points and forces by B3LYP-D4 in C-PCM water in PySCF, 4 runs (23 to 27 atoms): 319 to 1,024 s each on 16 vCPUs (AMD EPYC).", "a search by a learned potential (OrbMol-v2, with a cheap continuum), with single points by B3LYP-D4 in C-PCM water in PySCF, 2 runs (3 to 7 atoms): 18 to 44 s each on 8 vCPUs (AMD EPYC).", "relaxation of the likeliest forms by B3LYP-D4 in C-PCM water, in PySCF, 2 runs (3 to 7 atoms): 17 to 50 s each on 4 vCPUs (AMD EPYC).", "vibrations by B3LYP-D4 in C-PCM water, in PySCF, 2 runs (3 to 7 atoms): 5 to 67 s each on 4 vCPUs (AMD EPYC).", "def2-TZVPD single points in PySCF, in four functionals in SMD water, and in ωB97M-V also in C-PCM and a vacuum, 6 runs (3 to 23 atoms): 11 to 788 s each on 4 vCPUs (AMD EPYC).", "vibrations by B3LYP-D4 in C-PCM water, in PySCF, 3 runs (23 to 27 atoms): 728 to 1,935 s each on 16 vCPUs (AMD EPYC, Intel Xeon).", "a search of outer waters by a learned potential (OrbMol-v2, with a cheap continuum), 6 runs (43 to 63 atoms): 651 to 1,649 s each on 32 vCPUs (AMD EPYC).", "relaxation with outer waters by B3LYP-D4 in C-PCM water, in PySCF, 4 runs (43 to 59 atoms): 320 to 1,676 s each on 16 vCPUs (AMD EPYC, Intel Xeon).", "vibrations with outer waters by B3LYP-D4 in C-PCM water, in PySCF, 10 runs (43 to 63 atoms): 1,238 to 4,429 s each on 32 vCPUs (AMD EPYC, Intel Xeon).", "def2-TZVPD single points in PySCF, in three functionals in SMD water, 3 runs (59 to 63 atoms): 928 to 1,841 s each on 32 vCPUs (AMD EPYC, Intel Xeon).", "def2-TZVPD single points in PySCF, in three functionals in SMD water, 3 runs (43 atoms): 411 to 801 s each on 16 vCPUs (AMD EPYC).", "relaxation of the likeliest forms by B3LYP-D4 in C-PCM water, in PySCF, 2 runs (27 atoms): 176 to 829 s each on 16 vCPUs (AMD EPYC).", "def2-TZVPD single points in PySCF, in four functionals in SMD water, and in ωB97M-V also in C-PCM and a vacuum, 4 runs (27 atoms): 899 to 1,167 s each on 8 vCPUs (AMD EPYC).", "relaxation with outer waters by B3LYP-D4 in C-PCM water, in PySCF, 2 runs (63 atoms): 1,359 to 1,931 s each on 32 vCPUs (AMD EPYC, Intel Xeon)."]}